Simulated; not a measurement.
{"formula": "GaGeAsSe", "space_group": "P3m1", "property": "lattice thermal conductivity", "of": {"temperature_K": 600}, "method": {"name": "the phonons' Boltzmann equation with three-phonon, four-phonon and isotope scattering, and wave-like tunnelling between branches, on forces from r²SCAN+rVV10", "program": "Our DFT code, phono3py 4.13 and FourPhonon 1.3, with our own scripts for the force constants", "known_error": "In our test of r²SCAN+rVV10 near 300 K on 14 crystals of layers or chains, and none of molecules, it was typically a factor of 1.4 from the measured value, and mostly too high."}, "notes": ["The crystal is taken as perfectly ordered, and any mixing of its elements on one kind of site, as in a solid solution, would usually lower the conductivity, and greatly if their masses differ widely.", "The conductivity is a mean over directions, for the perfect lattice as it is at 0 K, whether or not that survives to this temperature.", "The force constants were fitted to the forces in 150 randomly displaced supercells, with Born charges found by perturbation theory in our DFT code with r²SCAN.", "Across weak bonds the value is the least sure: in three layered crystals, other random supercells moved it by 11 to 24%, and the ratio of the best direction to the worst by up to 37%.", "The strongest bonds set the cubic forces' share, which says little of a loosely held atom.", "The carriers' medians are weighted by the heat that each mode carries, and that of the free path needn't be the product of the other two. These medians follow whichever modes still carry the heat, so more scattering can raise them.", "The carriers' speed along a direction is only its part that way, and the figures that name no direction are of the mean.", "Branches are counted from the lowest at each wavevector.", "The phonons' mesh has 3,969 wavevectors, and a listed mode's share of the heat is that of all its equivalent wavevectors together. The modes nearest Γ also stand for the longer waves that the mesh misses, so their shares, and those of the lowest frequencies, depend on the mesh.", "Tunnelling between branches is in the conductivity, and is left out of the shares of the heat and of the medians.", "The grains' walls are taken to scatter every phonon. The values by axis within one grain include tunnelling.", "Wavevectors q are in the reciprocal axes of the conventional cell."], "caution": "Some of these results are doubtful; see the notes after them.", "values": {"conductivity_W_per_m_K": 8.3, "conductivity_by_axis_W_per_m_K": {"a": 12, "b": 12, "c": 1.1}, "isotopically_pure_conductivity_W_per_m_K": 8.4, "conductivity_in_100_nm_grains_W_per_m_K": 5.1, "conductivity_by_axis_within_one_100_nm_grain_W_per_m_K": {"a": 7.4, "b": 7.4, "c": 0.59}, "frequency_below_which_heat_is_carried_in_100_nm_grains_cm-1": {"50%": 65, "90%": 116}, "percent_of_heat_by_the_lowest_three_branches_in_100_nm_grains": 63, "lattice_thermal_diffusivity_mm2_per_s": 5.0, "isochoric_heat_capacity_MJ_per_m3_K": 1.67, "heat_carriers": {"median_free_path_nm": 46, "median_speed_km_per_s": 2.2, "median_lifetime_ps": 19, "percent_of_heat_capacity_that_carries_half_the_heat": 2.7}, "heat_carriers_along_the_best_direction": {"median_speed_km_per_s": 1.9, "median_lifetime_ps": 19, "percent_of_heat_capacity_that_carries_half_the_heat": 1.8}, "heat_carriers_along_the_worst_direction": {"median_speed_km_per_s": 0.91, "median_lifetime_ps": 45, "percent_of_heat_capacity_that_carries_half_the_heat": 0.21}, "frequency_below_which_heat_is_carried_cm-1": {"50%": 54, "90%": 110}, "percent_of_heat_by_frequency_cm-1": {"0 to 20": 8, "20 to 40": 27, "40 to 60": 23, "60 to 80": 16, "80 to 100": 9, "100 to 120": 12, "120 to 140": 3, "over 140": 2}, "percent_of_heat_by_branch": {"1": 17, "2": 26, "3": 29, "4": 13, "5": 12, "6": 1, "7 to 12": 1}, "modes_that_carry_the_most_heat": [{"branch": 3, "at": "q = (1/21, 0, 1/9)", "equivalent_wavevectors": 6, "frequency_cm-1": 23, "speed_km_per_s": 4.3, "lifetime_ps": 150, "percent_of_heat": 3.6}, {"branch": 3, "at": "q = (1/21, 0, 0)", "equivalent_wavevectors": 6, "frequency_cm-1": 23, "speed_km_per_s": 4.7, "lifetime_ps": 100, "percent_of_heat": 3.4}, {"branch": 2, "at": "q = (0, 1/21, 1/9)", "equivalent_wavevectors": 6, "frequency_cm-1": 14, "speed_km_per_s": 2.5, "lifetime_ps": 190, "percent_of_heat": 1.7}, {"branch": 3, "at": "q = (1/21, 1/21, 1/9)", "equivalent_wavevectors": 12, "frequency_cm-1": 39, "speed_km_per_s": 4.2, "lifetime_ps": 43, "percent_of_heat": 1.6}, {"branch": 2, "at": "q = (1/21, 0, 0)", "equivalent_wavevectors": 6, "frequency_cm-1": 14, "speed_km_per_s": 2.9, "lifetime_ps": 110, "percent_of_heat": 1.4}, {"branch": 3, "at": "q = (0, 1/21, 1/9)", "equivalent_wavevectors": 6, "frequency_cm-1": 25, "speed_km_per_s": 4.4, "lifetime_ps": 47, "percent_of_heat": 1.2}, {"branch": 3, "at": "q = (1/21, 1/21, 0)", "equivalent_wavevectors": 6, "frequency_cm-1": 39, "speed_km_per_s": 4.3, "lifetime_ps": 52, "percent_of_heat": 1.1}, {"branch": 3, "at": "q = (2/21, 0, 1/9)", "equivalent_wavevectors": 6, "frequency_cm-1": 44, "speed_km_per_s": 4.2, "lifetime_ps": 51, "percent_of_heat": 1.0}], "heat_capacity_weighted_anharmonic_linewidth_percent_of_frequency": 1.5, "cubic_forces_at_classical_thermal_displacements_percent_of_harmonic": 23, "four_phonon_percent_of_heat_carrying_phonons_scattering": 15, "tunnelling_percent_of_conductivity": 1}, "structure": {"cell": {"a": 3.777, "c": 7.911}, "sites": [["Ga", "1a", 0, 0, 0], ["Ge", "1a", 0, 0, 0.3064], ["As", "1b", "1/3", "2/3", 0.4479], ["Se", "1c", "2/3", "1/3", 0.857]], "relaxed_in": "r²SCAN+rVV10", "starting_structure": "a calculated one from the Alexandria database"}, "ground_state": {"method": "r²SCAN+rVV10", "program": "our DFT code", "energy_above_hull_meV_per_atom": 29, "magnetic_order": "none"}, "repeats": [{"of": "the phonons' Boltzmann equation", "report": ["Lattice thermal conductivity at 600 K: 8.07 W/(m K), as a mean over directions. phono3py solved the phonons' Boltzmann equation with three-phonon and isotope scattering, and FourPhonon's rates of four-phonon scattering. The force constants were fitted to the forces of VASP's r²SCAN+rVV10 in 150 randomly displaced supercells, with Born charges found by perturbation theory in our DFT code with r²SCAN. VASP repeated the displaced supercells, on our DFT code's structure, and its restoring forces differ by 1.1%. The whole fit was made again, to its forces alone.", "It is 11.7 in the plane of a and b, and 0.90 along c. Across weak bonds the value is the least sure: in three layered crystals, other random supercells moved it by 11 to 24%, and the ratio of the best direction to the worst by up to 37%.", "The heat capacity is 1.67 MJ/(m³ K). In displacements as large as classical thermal motion's, the cubic forces are 23% of the harmonic ones. The strongest bonds set that figure, which says little of a loosely held atom. Over all the modes, most of which carry little heat, the phonons' widths are on average 1.5% of their frequencies. Four-phonon collisions make 15% of the scattering of those that carry the heat.", "Half of the heat is carried by phonons below 54 cm⁻¹, and nine tenths below 110, in a spectrum that reaches 317 and whose widest gap runs from 173 to 207. Half is carried by free paths of over 43 nm, in modes that hold 2.7% of the heat capacity. Half is carried by phonons that are faster than 2.3 km/s, and half by those that live longer than 18 ps. These medians follow whichever modes still carry the heat, so more scattering can raise them. Those figures are of the mean over directions. In the worst one, half of the heat is carried by modes that hold 0.31% of the heat capacity, and the carriers' velocities have a median component that way of 0.71 km/s, and their lifetimes a median of 36 ps. In the best, those are 1.8%, 1.9 km/s and 18 ps.", "It would be 22% higher without four-phonon scattering, 2% higher with one isotope of each element, and 10% lower by relaxation times, which treat every collision as resisting the flow. Tunnelling between modes gives 1% of it, or 0.05 W/(m K), which is left out of the shares of the heat above. Our own correction for the longest sound waves, which phono3py's mesh samples poorly, gives 6% of it. In grains of 100 nm, whose walls scatter every phonon, it is 4.99 W/(m K), or 62% as much.", "Any Born charges are our DFT code's, and the same programs solved the Boltzmann equation for both."], "run_times": {"this_calculation": ["phono3py and FourPhonon, phonon Boltzmann transport with three-phonon scattering and randomly sampled four-phonon processes, after a fit of force constants to given forces (4 atoms, 3,969 three-phonon q-points): 8.2 min on 16 vCPUs (AMD EPYC)."]}}], "notes_on_the_results": {"notes": ["The conductivity would be 22% higher without four-phonon scattering, and 10% lower in the relaxation-time approximation.", "Our own correction for the longest sound waves, which phono3py's mesh samples poorly, gives 6% of the conductivity.", "By the fitted force constants, the lowest optical mode at Γ is 59 cm⁻¹, moving the atoms mostly perpendicular to c, with 26% of its kinetic energy on Se, 26% on As, 24% on Ge and 24% on Ga; and the lowest mode of the waves that double the cell, at A, is 19 cm⁻¹, moving the atoms mostly perpendicular to c, with 26% of its kinetic energy on Se, 25% on As, 25% on Ge and 24% on Ga. Under 40 cm⁻¹ the fit can be off by tens of cm⁻¹, and can hide a weak instability. A mode can be low because its atoms are heavy, so these shares needn't show which atom is held most loosely.", "A separate calculation of its harmonic spectrum, by frozen waves, found no imaginary mode at its own wavevectors.", "The remaining notes are on the crystal's structure and ground state.", "At its size, the gap in r²SCAN+rVV10 is typically 20 to 40% too narrow, by our tests, and can be under half the real one."]}, "run_times": {"this_property": ["Our DFT code, r²SCAN+rVV10 single point, 60 runs: from 6 s (28 atoms, 10 k-points) to 23 s (32 atoms, 36 k-points) on 16 vCPUs (AMD EPYC), summing to 11 min.", "Our DFT code, r²SCAN+rVV10 single point, 94 runs: from 9 s (20 atoms, 12 k-points) to 28 s (24 atoms, 12 k-points) on 4 vCPUs (AMD EPYC), summing to 27 min.", "Our DFT code, r²SCAN DFPT permittivity and Born charges with their ground state (4 atoms, 243 k-points, 576-point k-mesh for the density and further k-points of its own for the field's response): 51 s on 4 vCPUs (AMD EPYC).", "phono3py and FourPhonon, phonon Boltzmann transport with three-phonon scattering and randomly sampled four-phonon processes, after a fit of force constants to given forces (4 atoms, 3,969 three-phonon q-points): 7.6 min on 16 vCPUs (AMD EPYC)."]}}